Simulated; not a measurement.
{"formula": "BaY2Se4", "space_group": "Cmcm", "property": "infrared spectrum", "method": {"name": "r²SCAN+rVV10, from the harmonic vibrations at Γ and the Born charges, with the response to a field in r²SCAN", "program": "dft", "known_error": "In our tests of r²SCAN on 200 measured infrared and Raman lines of 41 crystals, half of the frequencies were within 1.6% and nine in ten within 7%, soft ones worst, but no intensity was compared with a measurement."}, "notes": ["By symmetry, the optical modes are 6Ag + 4B1g + 2B2g + 6B3g, seen in Raman spectra alone; 7B1u + 7B2u + 4B3u, seen in infrared spectra alone; and 3Au, seen in neither.", "Only a few kinds of bond are examined in naming a mode's motion, so it may also stretch others.", "The lines are at their harmonic, transverse frequencies. Stability away from Γ wasn't calculated. Intensities are areas, averaged over directions and for a mole of the formula as it's written. A relative one has the largest as 100, and is null where symmetry forbids the line. Brackets give the direction of the field that is absorbed. Only the main shares of the kinetic energy are given.", "The remaining notes are on the crystal's structure and ground state.", "The gap in r²SCAN+rVV10 is typically 20 to 30% too narrow, by our tests."], "caution": "The crystal's structure or ground state is in some doubt; see the notes after the results.", "structure": {"cell": {"a": 4.185, "b": 13.632, "c": 14.139}, "sites": [["Ba", "4c", 0, 0.1102, 0.25], ["Y", "8f", 0, 0.3651, 0.0666], ["Se", "4a", 0, 0, 0], ["Se", "4c", 0, 0.4352, 0.25], ["Se", "8f", 0, 0.2681, 0.6124]], "relaxed_in": "r²SCAN+rVV10", "starting_structure": "a calculated one from the Alexandria database"}, "values": {"infrared_active_lines": 18, "strongest_line_cm-1": 152, "its_intensity_km_per_mol": 638, "total_intensity_km_per_mol": 2231, "highest_polar_longitudinal_frequency_cm-1": 255, "lines": [{"frequency_cm-1": 29, "symmetry": "B1u (∥ c)", "relative_intensity": 2, "raman_active": false, "kinetic_energy": "Se 58%, Y 24%, Ba 18%"}, {"frequency_cm-1": 46, "symmetry": "Au", "relative_intensity": null, "raman_active": false, "kinetic_energy": "Y 52%, Se 48%"}, {"frequency_cm-1": 54, "symmetry": "B1g", "relative_intensity": null, "raman_active": true, "kinetic_energy": "Ba 51%, Se 42%"}, {"frequency_cm-1": 61, "symmetry": "Ag", "relative_intensity": null, "raman_active": true, "kinetic_energy": "Ba 61%, Se 31%"}, {"frequency_cm-1": 68, "symmetry": "B2u (∥ b)", "relative_intensity": 3, "raman_active": false, "kinetic_energy": "Se 87%"}, {"frequency_cm-1": 73, "symmetry": "B3u (∥ a)", "relative_intensity": 2, "raman_active": false, "kinetic_energy": "Se 42%, Ba 32%, Y 26%"}, {"frequency_cm-1": 74, "symmetry": "B3g", "relative_intensity": null, "raman_active": true, "kinetic_energy": "Ba 89%"}, {"frequency_cm-1": 79, "symmetry": "B1u (∥ c)", "relative_intensity": 8, "raman_active": false, "kinetic_energy": "Se 66%, Y 23%"}, {"frequency_cm-1": 88, "symmetry": "B2g", "relative_intensity": null, "raman_active": true, "kinetic_energy": "Y 75%, Se 25%"}, {"frequency_cm-1": 89, "symmetry": "B3g", "relative_intensity": null, "raman_active": true, "kinetic_energy": "Y 52%, Se 48%"}, {"frequency_cm-1": 91, "symmetry": "B2u (∥ b)", "relative_intensity": 0, "raman_active": false, "kinetic_energy": "Se 62%, Y 30%"}, {"frequency_cm-1": 91, "symmetry": "B1g", "relative_intensity": null, "raman_active": true, "kinetic_energy": "Y 67%, Se 30%"}, {"frequency_cm-1": 98, "symmetry": "B1u (∥ c)", "relative_intensity": 3, "raman_active": false, "kinetic_energy": "Ba 48%, Se 41%"}, {"frequency_cm-1": 106, "symmetry": "B2u (∥ b)", "relative_intensity": 5, "raman_active": false, "kinetic_energy": "Ba 45%, Se 45%"}, {"frequency_cm-1": 112, "symmetry": "B3u (∥ a)", "relative_intensity": 9, "raman_active": false, "kinetic_energy": "Se 58%, Ba 42%"}, {"frequency_cm-1": 113, "symmetry": "B1g", "relative_intensity": null, "raman_active": true, "kinetic_energy": "Se 54%, Ba 42%"}, {"frequency_cm-1": 121, "symmetry": "Ag", "relative_intensity": null, "raman_active": true, "kinetic_energy": "Se 74%, Y 25%"}, {"frequency_cm-1": 132, "symmetry": "Ag", "relative_intensity": null, "raman_active": true, "kinetic_energy": "Se 69%, Ba 26%"}, {"frequency_cm-1": 134, "symmetry": "B3g", "relative_intensity": null, "raman_active": true, "kinetic_energy": "Se 79%, Y 17%"}, {"frequency_cm-1": 136, "symmetry": "Au", "relative_intensity": null, "raman_active": false, "kinetic_energy": "Se 93%", "motion": "stretches Y–Se"}, {"frequency_cm-1": 137, "symmetry": "B3u (∥ a)", "relative_intensity": 18, "raman_active": false, "kinetic_energy": "Se 90%", "motion": "stretches Y–Se"}, {"frequency_cm-1": 141, "symmetry": "B2u (∥ b)", "relative_intensity": 31, "raman_active": false, "kinetic_energy": "Se 78%"}, {"frequency_cm-1": 150, "symmetry": "Au", "relative_intensity": null, "raman_active": false, "kinetic_energy": "Se 60%, Y 40%", "motion": "stretches Y–Se"}, {"frequency_cm-1": 151, "symmetry": "B1u (∥ c)", "relative_intensity": 3, "raman_active": false, "kinetic_energy": "Se 85%", "motion": "stretches Y–Se"}, {"frequency_cm-1": 152, "symmetry": "B3u (∥ a)", "relative_intensity": 100, "raman_active": false, "kinetic_energy": "Se 60%, Y 36%", "motion": "stretches Y–Se"}, {"frequency_cm-1": 154, "symmetry": "B3g", "relative_intensity": null, "raman_active": true, "kinetic_energy": "Se 73%, Y 23%"}, {"frequency_cm-1": 155, "symmetry": "Ag", "relative_intensity": null, "raman_active": true, "kinetic_energy": "Se 71%, Y 19%"}, {"frequency_cm-1": 156, "symmetry": "B2g", "relative_intensity": null, "raman_active": true, "kinetic_energy": "Se 75%, Y 25%", "motion": "stretches Y–Se"}, {"frequency_cm-1": 158, "symmetry": "B1g", "relative_intensity": null, "raman_active": true, "kinetic_energy": "Se 74%, Y 22%", "motion": "stretches Y–Se"}, {"frequency_cm-1": 163, "symmetry": "B2u (∥ b)", "relative_intensity": 54, "raman_active": false, "kinetic_energy": "Se 58%, Y 41%", "motion": "stretches Y–Se"}, {"frequency_cm-1": 165, "symmetry": "B1u (∥ c)", "relative_intensity": 1, "raman_active": false, "kinetic_energy": "Se 65%, Y 35%", "motion": "stretches Y–Se"}, {"frequency_cm-1": 176, "symmetry": "B2u (∥ b)", "relative_intensity": 15, "raman_active": false, "kinetic_energy": "Se 85%"}, {"frequency_cm-1": 179, "symmetry": "B1u (∥ c)", "relative_intensity": 28, "raman_active": false, "kinetic_energy": "Se 64%, Y 36%", "motion": "stretches Y–Se"}, {"frequency_cm-1": 182, "symmetry": "Ag", "relative_intensity": null, "raman_active": true, "kinetic_energy": "Y 70%, Se 30%", "motion": "stretches Y–Se"}, {"frequency_cm-1": 196, "symmetry": "B3g", "relative_intensity": null, "raman_active": true, "kinetic_energy": "Y 73%, Se 27%", "motion": "stretches Y–Se"}, {"frequency_cm-1": 200, "symmetry": "B1u (∥ c)", "relative_intensity": 68, "raman_active": false, "kinetic_energy": "Se 72%, Y 28%", "motion": "stretches Y–Se"}, {"frequency_cm-1": 206, "symmetry": "Ag", "relative_intensity": null, "raman_active": true, "kinetic_energy": "Y 73%, Se 26%", "motion": "stretches Y–Se"}, {"frequency_cm-1": 228, "symmetry": "B2u (∥ b)", "relative_intensity": 0, "raman_active": false, "kinetic_energy": "Y 65%, Se 35%", "motion": "stretches Y–Se"}, {"frequency_cm-1": 232, "symmetry": "B3g", "relative_intensity": null, "raman_active": true, "kinetic_energy": "Se 64%, Y 33%", "motion": "stretches Y–Se"}]}, "ground_state": {"method": "r²SCAN+rVV10", "program": "dft", "energy_above_hull_meV_per_atom": 27, "magnetic_order": "none"}, "notes_on_the_results": {"notes": ["The Born charges, as means over directions and each element's atoms, are 2.71 for Ba, 3.86 for Y and −2.61 for Se. A line's dipole needn't follow from the mean Born charges, since their principal values run from −4.01 to −1.48 for Se.", "The remaining notes are on the crystal's structure and ground state.", "The crystal lies 27 meV per atom above another structure of this formula, one from the Materials Project in space group Pnma."]}, "run_times": {"this_property": ["r²SCAN+rVV10 finite-difference Γ-point phonons with their ground state (14 atoms, 48 k-points): 2.2 min on 16 vCPUs (Intel Xeon).", "r²SCAN DFPT permittivity and Born charges with their ground state (14 atoms, 48 k-points, further k-points of its own for the field's response): 34 s on 16 vCPUs (AMD EPYC).", "Together these used 44 vCPU-minutes."]}}